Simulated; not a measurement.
{"formula": "GeSiO4", "space_group": "P3_121", "property": "core-level binding energy in X-ray photoemission", "of": {"line": "O 1s"}, "method": {"name": "HSE06 without the valence electrons' spin–orbit coupling, with a core electron taken out of one atom in a supercell of 54 atoms, and the valence electrons relaxed (ΔSCF)", "program": "dft", "known_error": "In our tests without moments, this calculation in HSE06 missed 25 measured lines of B to Ti by 0.45 eV on average, mostly on the low side."}, "notes": ["The hole leaves the supercell charged. The DFT code adds 0.85 eV for its periodic images, with the electrons' permittivity of 2.6 to 2.7 that it gives in r²SCAN.", "Counted from the valence band's top, an energy tells as much of that top as of the atom's charge, and a spectrum that is counted from the Fermi level would lie higher.", "The sites of O are numbered as the structure lists them, and a value without a site is the mean over its atoms.", "The energies are the calculation's own, with no measured line to set their scale. In the supercell, the DFT code's search for a lower state of the electrons was off. Satellites, vibrations and surfaces are left out.", "The remaining notes are on the crystal's structure and ground state.", "The gap in r²SCAN is typically 20 to 30% too narrow, by our tests."], "values": {"binding_energy_from_the_valence_band_top_eV": 527.45, "binding_energy_from_the_valence_band_top_by_site_eV": {"O1": 527.46, "O2": 527.45}, "counted_from": "the valence band's top"}, "structure": {"cell": {"a": 4.95, "c": 11.063}, "sites": [["Ge", "3a", 0.4577, 0, "1/3"], ["Si", "3b", 0.4588, 0, "5/6"], ["O", "6c", 0.1063, 0.7015, 0.2791], ["O", "6c", 0.1254, 0.7195, 0.7867]], "relaxed_in": "r²SCAN", "starting_structure": "an ordered model of a disordered alloy, made by putting other elements into a structure from the Materials Project or the Crystallography Open Database and relaxing it with the learned potential PET-OMat"}, "ground_state": {"method": "r²SCAN", "program": "dft", "energy_above_hull_meV_per_atom": 41, "magnetic_order": "none"}, "notes_on_the_results": {"notes": ["The same calculation in plain r²SCAN gives a mean of 529.00 eV. Part of that difference is the core's own, and alike in all of the element's crystals."]}, "run_times": {"this_property": ["HSE06 single point (18 atoms, 24 k-points): 23 s on 16 vCPUs (AMD EPYC).", "r²SCAN DFPT permittivity and Born charges with their ground state (18 atoms, 50 k-points, 50-point k-mesh for the density and further k-points of its own for the field's response): 9 s on 16 vCPUs (AMD EPYC).", "pydefect, image-charge correction: 2 s on 4 vCPUs (AMD EPYC).", "HSE06 ΔSCF core-level binding energy from a ground state and a spin-polarised core-hole run, 2 runs (54 atoms, 2×2×2 k-mesh): 9.9 to 11 min each on 32 vCPUs (AMD EPYC).", "r²SCAN single point (18 atoms, 24 k-points): 8 s on 4 vCPUs (AMD EPYC).", "r²SCAN ΔSCF core-level binding energy from a ground state and a spin-polarised core-hole run, 2 runs (54 atoms, 2×2×2 k-mesh): 47 s each on 16 vCPUs (AMD EPYC).", "Together these used 12 vCPU-hours."]}}